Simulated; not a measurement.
{"formula": "Pr3CBr5", "space_group": "P-1", "property": "refractive index and optical absorption", "method": {"name": "r²SCAN+rVV10 by independent particles, moved to HSE06's gap, without excitons, local fields, phonons or spin–orbit coupling", "program": "our DFT code"}, "notes": ["Local fields, which are strong in a molecule or a molecular ion, would lower the index most along its bonds, and can halve the birefringence. The 4f electrons of Pr are held in the core, so every transition from or to them is missing, and the real crystal can absorb light below these onsets.", "The onsets share the error of HSE06's gap. In our tests on six semiconductors with 4f electrons in the core, HSE06's gap was narrower than the measured one, mostly an edge of absorption, by 0.35 eV on average and by up to 0.6.", "Coordinates of k are in the reciprocal axes of the conventional cell.", "The remaining notes are on the crystal's structure and ground state.", "Pr is calculated as trivalent, with its 4f electrons held in the core, so their moment and levels are left out. Its PAW file is pslibrary's, regenerated with an added f projector that was set by agreement with VASP."], "caution": "The crystal's structure or ground state is in some doubt; see the notes after the results.", "values": {"refractive_index_at_long_wavelengths": 2.58, "electronic_permittivity": 6.64, "refractive_index_at_589_nm": 2.71, "refractive_index_at_589_nm_by_polarisation": {"at 3° from b": 1.74, "perpendicular to the bc plane": 2.75, "at 22° from c": 3.51}, "birefringence_at_long_wavelengths": 0.181, "birefringence_at_589_nm": 1.77, "abbe_number": null, "onset_of_direct_absorption_at_1_per_μm_eV": 1.09, "onset_above_band_gap_eV": 0.22, "onset_of_direct_absorption_at_10_per_μm_eV": 1.73, "direct_absorption_at_589_nm_per_μm": 22, "efficiency_of_an_ideal_solar_cell_0.5_μm_thick_by_direct_absorption_percent": 23.8}, "structure": {"cell": {"a": 7.6, "b": 9.065, "c": 9.129, "alpha": 108.37, "beta": 97.8, "gamma": 106.31}, "sites": [["Pr", "2i", 0.0243, 0.2129, 0.4151], ["Pr", "2i", 0.1121, 0.5416, 0.2637], ["Pr", "2i", 0.4003, 0.6598, 0.7061], ["C", "2i", 0.0932, 0.5347, 0.5464], ["Br", "2i", 0.0963, 0.8746, 0.3184], ["Br", "2i", 0.1668, 0.2202, 0.1296], ["Br", "2i", 0.2639, 0.5858, 0.9709], ["Br", "2i", 0.3623, 0.9829, 0.7865], ["Br", "2i", 0.4534, 0.3156, 0.5879]], "relaxed_in": "r²SCAN+rVV10", "starting_structure": "a calculated one from the Materials Project"}, "ground_state": {"method": "r²SCAN+rVV10", "program": "our DFT code", "energy_above_hull_meV_per_atom": 0, "magnetic_order_without_4f_moments": "none"}, "notes_on_the_results": {"notes": ["Every transition is moved up by 0.31 eV, which makes the least direct gap 0.93 eV, as in HSE06. The band gap in HSE06 is 0.87 eV, and without phonons nothing is absorbed between the two.", "The transition across r²SCAN+rVV10's least direct gap, at the zone-boundary point k = (0.5, −0.5, 0), is weak: its Kane energy 2|p|²/m is 0.05 eV, as a mean over polarisations. The first transition at that point whose mean Kane energy is 1 eV or more lies 2.69 eV higher.", "Some polarisation reaches 1 per μm at 0.97 eV, and at 1.28 eV all of them do, a spread of 0.32 eV. The first polarisation lies at 43° from c and the last at 31° from b, 76° apart.", "Up to 8 eV, the mean ε₂, smoothed, has peaks of 5.4 at 1.9 eV and 6.4 at 3.1 eV.", "Light of 589 nm lies above the direct gap, so the index there is the real part of a complex one, which we haven't tested and which can change fast with the wavelength. The mean index doesn't rise from 656 nm to 486, where it is 2.71 and 2.13, so it has no Abbe number.", "Sunlight (AM1.5G) offers 52.1 mA/cm² above the band gap of 0.87 eV, of which a film 500 nm thick on a mirror, with no reflection at its front, absorbs 44.5 by direct transitions. With only the radiative loss of a perfect absorber with that gap, a film's efficiency would be 23.8%.", "The remaining notes are on the crystal's structure and ground state.", "Learned potentials relaxed some other structures of this formula and put them higher, and DFT didn't calculate them, so one may still be lower.", "At its size, the gap in r²SCAN+rVV10 is typically 20 to 40% too narrow, by our tests, and can be under half the real one."], "on_the_method": {"known_error": "We have no test with 4f electrons held in the core, and in our tests on 54 other crystals with direct gaps over 1.2 eV, it missed the refractive index measured below the gap by 3% on average."}}, "run_times": {"this_property": ["Our DFT code, HSE06 single point with band energies (18 atoms, 3×3×3 k-mesh, bands at 8 k-points): 4.7 min on 32 vCPUs (AMD EPYC).", "Our DFT code, r²SCAN+rVV10 single point with independent-particle optics, 2 runs (18 atoms, 80 k-points): 28 s (1 k-point for the optics, 59 empty bands) and 13 min (127 empty bands) on 16 vCPUs (AMD EPYC).", "Together these used 6.2 vCPU-hours."]}}